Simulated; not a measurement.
{"material": "WN on 6H-SiC(000-1)", "family": "contacts to silicon carbide", "design": {"semiconductor": "6H-SiC", "face": "(000-1)", "contact": "WN"}, "name": "WN on 6H-SiC(000-1)", "semiconductor": "6H-SiC", "semiconductor_face": "(000-1)", "contact": "WN", "contact_structure": "WC type", "contact_space_group": "P-6m2", "spin": "none, so any magnetic order is left out", "terminating_element": null, "segregated_element": null, "method": "Periodic cells of alternating semiconductor and contact, each with two interfaces and its own orientation of the contact, which takes the strain. The learned potential PET-MAD chose each cell's endings and arrangement. Our DFT code then relaxed all but the semiconductor's middle in r²SCAN (PAW, 480 eV). A barrier joins r²SCAN's Fermi level to the bulk's HSE06 band edges through the electrostatic potential in that middle, with spin–orbit coupling in the valence edge. It is the named face's, and the interface energy is the mean of that face's and the opposite one's. The interface energy is against the bulk semiconductor and the strained contact, whose strain energy is the learned potential's, at the chemical potentials given, which are in the middle of any range that is left free, and against the pure element for any added atoms. That with no reservoir has each cell at the potentials that favour it least, of those that the two crystals allow. A relaxation has settled once its forces are under 0.12 eV/Å and the next step promises under 0.03 eV, or once they are under 0.35 eV/Å and two steps have gained under 0.03 eV.", "check_against_measurements": {"summary": "This method failed its comparison with measurements on such contacts. Against 8 published barriers of cleanly laid or reacted contacts on bare 6H-SiC, it was 0.39 eV off (root mean square), and 0.18 eV too high on average. Seven more, on oxygen-covered 3C-SiC, were 0.71 eV too low. Over all 15, the difference between two contacts was 0.51 eV off, which is worse than the 0.41 eV of predicting none, and had the right sign in only 12 of 23 pairs that differ by 0.2 eV or more. Most compounds, and interface energies, are unchecked. The calculated gaps are 0.11 to 0.14 eV under the measured ones in Hara's thesis (Kyoto University). So these values are this method's, and aren't known to be a real contact's.", "properties": {}}, "notes": ["on this polar face the barrier is rough, as the potential's slope in the semiconductor's middle is followed in a straight line to the face", "every interface is clean and at 0 K; the search lets the outer 3 to 4 Å of each crystal mix, which for a reactive metal can take up most or all of the contact, as that may be only 11 Å thick", "the search is short and can miss the lowest arrangement, and the barriers have no image lowering or band bending", "the k-mesh is shifted to leave out the zone's centre, so states at a band's very edge aren't sampled; a negative barrier means that the Fermi level lies in the band, and its size is rough", "VASP supplied the band edges' small steps from the k-mesh to the true extrema, and the spin–orbit shift", "the search could add or remove outer atoms, so the element that meets the contact needn't be the one that usually ends this face"], "caution": "Some of these results are doubtful; see the notes after them.", "electron_barrier_eV": 0.28, "hole_barrier_eV": 2.62, "hse06_band_gap_eV": 2.91, "interface_energy_J_per_m2": -0.69, "interface_energy_with_no_reservoir_J_per_m2": -0.13, "values_are": "means over the cells", "cells_without_a_result": 0, "barrier_standard_error_eV": 0.33, "barrier_standard_error_is": "from these cells' scatter", "chemical_potentials_against_the_elements_eV": {"Si": -0.36, "C": -0.36, "W": -0.16, "N": -0.16}, "cells": [{"contact_face": "(10-11)", "contact_strains_percent": [1.1, -6.5], "area_angstrom2": 41.0, "formula": "C40N30Si45W20", "electron_barrier_eV": 0.15, "hole_barrier_eV": 2.76, "interface_energy_J_per_m2": -0.98, "rough_electron_barrier_at_the_opposite_face_eV": 1.29, "k_mesh": [6, 4, 1], "largest_force_eV_per_angstrom": 0.108, "relaxation_settled": true, "thickest_mixed_layer_angstrom": 0.0, "contact_atoms": 50, "contact_atoms_over_3.6_angstrom_from_the_semiconductors": 28, "structure_from_the_learned_potential": {"lattice_angstrom": [[4.615, 2.664, 0.0], [-6.153, 5.329, 0.0], [-3.262, 1.513, 34.059]], "species": ["N", "N", "N", "N", "W", "W", "W", "W", "N", "N", "N", "N", "Si", "Si", "Si", "Si", "Si", "C", "C", "C", "C", "C", "Si", "Si", "Si", "Si", "Si", "C", "C", "C", "C", "C", "Si", "Si", "Si", "Si", "Si", "C", "C", "C", "C", "C", "Si", "Si", "Si", "Si", "Si", "C", "C", "C", "C", "C", "Si", "Si", "Si", "Si", "Si", "C", "C", "C", "C", "C", "Si", "Si", "Si", "Si", "Si", "C", "C", "C", "C", "C", "Si", "Si", "Si", "Si", "Si", "C", "C", "C", "C", "C", "Si", "Si", "Si", "Si", "Si", "C", "C", "C", "C", "C", "Si", "Si", "Si", "Si", "Si", "N", "N", "N", "N", "N", "N", "N", "N", "N", "N", "W", "W", "W", "W", "N", "N", "N", "N", "W", "W", "W", "W", "N", "N", "N", "N", "W", "W", "W", "W", "N", "N", "N", "N", "W", "W", "W", "W"], "cartesian_positions_angstrom": [[-2.069, 6.659, -14.038], [-1.383, 2.645, -13.954], [-4.423, 5.376, -13.942], [0.921, 4.037, -13.89], [-0.37, 0.73, -13.538], [-0.998, 4.931, -13.512], [-3.281, 3.543, -13.5], [1.917, 2.124, -13.505], [0.465, 1.773, -12.123], [-0.013, 6.037, -12.053], [-2.162, 4.41, -12.047], [3.115, 2.469, -12.041], [-4.635, 4.251, -10.489], [0.087, 1.778, -10.448], [-1.656, 4.456, -10.411], [3.087, 1.856, -10.418], [1.542, 4.457, -10.103], [-4.567, 6.153, -9.876], [-0.03, 3.563, -9.843], [-1.586, 6.221, -9.78], [3.124, 3.611, -9.741], [-3.099, 3.544, -9.678], [-4.597, 6.192, -7.929], [-1.551, 6.222, -7.879], [-0.016, 3.552, -7.866], [3.097, 3.568, -7.833], [-3.089, 3.56, -7.8], [1.539, 2.654, -7.298], [-6.137, 5.331, -7.267], [-0.017, 5.324, -7.248], [-3.078, 5.339, -7.242], [-1.539, 2.672, -7.229], [-3.079, 5.338, -5.341], [-1.535, 2.667, -5.33], [-0.007, 5.327, -5.34], [0.009, 0.001, -5.353], [1.539, 2.66, -5.363], [1.537, 0.892, -4.725], [-3.079, 3.554, -4.724], [-1.539, 6.22, -4.723], [3.077, 3.548, -4.732], [0.006, 3.551, -4.724], [1.538, 0.888, -2.831], [-3.077, 3.553, -2.831], [-1.538, 6.217, -2.831], [3.077, 3.553, -2.831], [0.0, 3.553, -2.831], [0.0, 1.776, -2.204], [-4.615, 4.441, -2.204], [-3.077, 7.105, -2.204], [1.538, 4.441, -2.204], [-1.538, 4.441, -2.204], [0.0, 1.776, -0.317], [-4.615, 4.441, -0.317], [-3.077, 7.105, -0.317], [1.538, 4.441, -0.317], [-1.538, 4.441, -0.317], [-3.077, 5.329, 0.307], [-1.538, 2.664, 0.307], [0.0, 5.329, 0.307], [0.0, 0.0, 0.307], [1.538, 2.664, 0.307], [-3.077, 5.329, 2.2], [-1.538, 2.664, 2.2], [0.0, 5.329, 2.2], [0.0, 0.0, 2.2], [1.538, 2.664, 2.2], [0.0, 1.776, 2.831], [-4.615, 4.441, 2.831], [-3.077, 7.105, 2.831], [1.538, 4.441, 2.831], [-1.538, 4.441, 2.831], [-0.004, 1.767, 4.713], [-4.616, 4.444, 4.708], [-3.079, 7.099, 4.724], [1.541, 4.434, 4.709], [-1.535, 4.449, 4.707], [1.526, 0.882, 5.364], [-3.072, 3.552, 5.314], [-1.529, 6.23, 5.365], [3.078, 3.541, 5.37], [-0.004, 3.546, 5.332], [-3.072, 3.554, 7.168], [-0.012, 3.544, 7.192], [1.527, 0.88, 7.246], [3.067, 3.538, 7.251], [-1.514, 6.23, 7.249], [-3.061, 5.328, 7.806], [0.044, 5.312, 7.829], [-1.566, 2.661, 7.846], [1.503, 2.658, 7.868], [0.005, 0.007, 7.999], [-2.966, 5.323, 9.638], [0.104, 5.236, 9.682], [-1.582, 2.747, 9.702], [1.466, 2.607, 9.73], [4.366, 2.79, 9.917], [-1.451, 4.495, 10.088], [2.927, 1.716, 10.166], [-4.198, 4.203, 10.228], [-0.151, 1.938, 10.291], [1.574, 4.331, 10.319], [-5.223, 4.826, 11.061], [3.564, 3.33, 12.675], [1.283, 2.021, 12.697], [-1.852, 4.709, 12.723], [0.504, 5.982, 12.734], [1.63, 4.061, 12.815], [-3.777, 5.376, 12.896], [-0.638, 2.652, 12.845], [-1.441, 6.703, 12.881], [0.186, 3.876, 14.444], [-2.902, 6.528, 14.499], [-2.116, 2.539, 14.433], [-5.226, 5.22, 14.476], [3.562, 3.333, 14.726], [0.499, 5.982, 14.744], [1.271, 2.006, 14.743], [-1.799, 4.633, 14.768], [-0.153, 1.787, 16.369], [-3.233, 4.447, 16.382], [2.158, 3.123, 16.362], [-0.922, 5.775, 16.387], [-2.898, 6.542, 16.652], [0.166, 3.889, 16.648], [-5.211, 5.22, 16.638], [-2.145, 2.562, 16.648], [-1.988, 7.656, 18.256], [1.053, 5.0, 18.254], [-4.297, 6.34, 18.247], [-1.27, 3.658, 18.265], [-3.258, 4.461, 18.572], [-0.132, 1.769, 18.555], [-0.942, 5.747, 18.593], [2.202, 3.121, 18.535]]}, "structure_relaxed_in_r2scan": {"lattice_angstrom": [[4.615, 2.664, 0.0], [-6.153, 5.329, 0.0], [-3.108, 1.654, 34.312]], "species": ["N", "N", "N", "N", "W", "W", "W", "W", "N", "N", "N", "N", "Si", "Si", "Si", "Si", "Si", "C", "C", "C", "C", "C", "Si", "Si", "Si", "Si", "Si", "C", "C", "C", "C", "C", "Si", "Si", "Si", "Si", "Si", "C", "C", "C", "C", "C", "Si", "Si", "Si", "Si", "Si", "C", "C", "C", "C", "C", "Si", "Si", "Si", "Si", "Si", "C", "C", "C", "C", "C", "Si", "Si", "Si", "Si", "Si", "C", "C", "C", "C", "C", "Si", "Si", "Si", "Si", "Si", "C", "C", "C", "C", "C", "Si", "Si", "Si", "Si", "Si", "C", "C", "C", "C", "C", "Si", "Si", "Si", "Si", "Si", "N", "N", "N", "N", "N", "N", "N", "N", "N", "N", "W", "W", "W", "W", "N", "N", "N", "N", "W", "W", "W", "W", "N", "N", "N", "N", "W", "W", "W", "W", "N", "N", "N", "N", "W", "W", "W", "W"], "cartesian_positions_angstrom": [[-2.212, 6.491, -14.157], [-1.545, 2.392, -14.132], [-4.731, 5.427, -14.19], [0.748, 3.797, -14.028], [-0.58, 0.579, -13.627], [-0.944, 5.051, -13.368], [-3.112, 2.727, -12.822], [1.68, 1.984, -13.5], [0.272, 1.639, -12.161], [0.001, 6.375, -12.106], [-1.826, 4.179, -11.981], [2.995, 2.229, -12.099], [-4.614, 4.353, -10.421], [0.041, 1.774, -10.426], [-1.585, 4.411, -10.288], [3.077, 1.846, -10.41], [1.552, 4.498, -10.413], [-4.585, 6.188, -9.832], [0.015, 3.552, -9.785], [-1.564, 6.222, -9.774], [3.1, 3.6, -9.759], [-3.099, 3.561, -9.645], [-4.597, 6.209, -7.907], [-1.545, 6.228, -7.874], [0.012, 3.554, -7.883], [3.088, 3.58, -7.88], [-3.085, 3.56, -7.814], [1.552, 2.664, -7.265], [-6.143, 5.341, -7.255], [-0.012, 5.327, -7.229], [-3.075, 5.344, -7.222], [-1.528, 2.676, -7.224], [-3.076, 5.34, -5.344], [-1.532, 2.668, -5.345], [-0.005, 5.328, -5.345], [0.007, 0.006, -5.359], [1.544, 2.666, -5.363], [1.539, 0.895, -4.713], [-3.076, 3.557, -4.713], [-1.537, 6.224, -4.71], [3.08, 3.554, -4.717], [0.007, 3.553, -4.711], [1.538, 0.888, -2.831], [-3.077, 3.553, -2.831], [-1.538, 6.217, -2.831], [3.077, 3.553, -2.831], [0.0, 3.553, -2.831], [0.0, 1.776, -2.204], [-4.615, 4.441, -2.204], [-3.077, 7.105, -2.204], [1.538, 4.441, -2.204], [-1.538, 4.441, -2.204], [0.0, 1.776, -0.317], [-4.615, 4.441, -0.317], [-3.077, 7.105, -0.317], [1.538, 4.441, -0.317], [-1.538, 4.441, -0.317], [-3.077, 5.329, 0.307], [-1.538, 2.664, 0.307], [0.0, 5.329, 0.307], [0.0, 0.0, 0.307], [1.538, 2.664, 0.307], [-3.077, 5.329, 2.2], [-1.538, 2.664, 2.2], [0.0, 5.329, 2.2], [0.0, 0.0, 2.2], [1.538, 2.664, 2.2], [0.0, 1.776, 2.831], [-4.615, 4.441, 2.831], [-3.077, 7.105, 2.831], [1.538, 4.441, 2.831], [-1.538, 4.441, 2.831], [0.004, 1.767, 4.712], [-4.611, 4.44, 4.708], [-3.073, 7.097, 4.723], [1.547, 4.434, 4.711], [-1.532, 4.445, 4.709], [1.536, 0.878, 5.356], [-3.069, 3.551, 5.318], [-1.526, 6.224, 5.36], [3.089, 3.54, 5.361], [0.002, 3.546, 5.325], [-3.061, 3.549, 7.183], [0.002, 3.541, 7.193], [1.544, 0.873, 7.247], [3.086, 3.536, 7.252], [-1.507, 6.223, 7.254], [-3.05, 5.319, 7.826], [0.047, 5.309, 7.829], [-1.55, 2.661, 7.834], [1.522, 2.654, 7.841], [0.029, -0.005, 7.986], [-2.968, 5.325, 9.677], [0.097, 5.226, 9.692], [-1.566, 2.72, 9.699], [1.492, 2.62, 9.703], [4.426, 2.791, 9.924], [-1.452, 4.47, 10.099], [2.964, 1.746, 10.125], [-4.245, 4.21, 10.214], [-0.109, 1.911, 10.202], [1.583, 4.345, 10.237], [-5.191, 4.872, 11.142], [3.507, 3.353, 12.765], [1.212, 2.037, 12.793], [-1.928, 4.72, 12.844], [0.44, 5.976, 12.863], [1.578, 4.064, 12.99], [-3.88, 5.378, 12.966], [-0.725, 2.711, 13.018], [-1.501, 6.708, 12.976], [0.101, 3.92, 14.606], [-2.963, 6.527, 14.562], [-2.205, 2.589, 14.615], [-5.285, 5.238, 14.572], [3.519, 3.319, 14.809], [0.422, 6.004, 14.879], [1.216, 1.999, 14.83], [-1.885, 4.684, 14.903], [-0.196, 1.758, 16.411], [-3.322, 4.484, 16.507], [2.104, 3.114, 16.4], [-0.998, 5.813, 16.495], [-2.97, 6.576, 16.786], [0.097, 3.872, 16.79], [-5.299, 5.246, 16.78], [-2.166, 2.554, 16.8], [-2.058, 7.661, 18.352], [0.944, 5.057, 18.371], [-4.364, 6.342, 18.409], [-1.348, 3.737, 18.384], [-3.323, 4.471, 18.723], [-0.243, 1.842, 18.653], [-1.019, 5.794, 18.693], [2.123, 3.155, 18.626]]}}, {"contact_face": "(10-11)", "contact_strains_percent": [1.1, -0.2], "area_angstrom2": 65.6, "formula": "C72N42Si80W34", "electron_barrier_eV": 0.91, "hole_barrier_eV": 2.0, "interface_energy_J_per_m2": 0.27, "rough_electron_barrier_at_the_opposite_face_eV": 1.11, "k_mesh": [4, 4, 1], "largest_force_eV_per_angstrom": 0.239, "relaxation_settled": true, "thickest_mixed_layer_angstrom": 0.0, "contact_atoms": 76, "contact_atoms_over_3.6_angstrom_from_the_semiconductors": 47, "structure_from_the_learned_potential": {"lattice_angstrom": [[6.153, 5.329, 0.0], [-6.153, 5.329, 0.0], [3.218, -2.372, 36.849]], "species": ["N", "N", "N", "N", "N", "N", "W", "W", "W", "W", "W", "W", "N", "W", "N", "N", "N", "N", "Si", "Si", "Si", "Si", "Si", "Si", "Si", "Si", "C", "C", "C", "C", "C", "C", "C", "C", "Si", "Si", "Si", "Si", "Si", "Si", "Si", "Si", "C", "C", "C", "C", "C", "C", "C", "C", "Si", "Si", "Si", "Si", "Si", "Si", "Si", "Si", "C", "C", "C", "C", "C", "C", "C", "C", "Si", "Si", "Si", "Si", "Si", "Si", "Si", "Si", "C", "C", "C", "C", "C", "C", "C", "C", "Si", "Si", "Si", "Si", "Si", "Si", "Si", "Si", "C", "C", "C", "C", "C", "C", "C", "C", "Si", "Si", "Si", "Si", "Si", "Si", "Si", "Si", "C", "C", "C", "C", "C", "C", "C", "C", "Si", "Si", "Si", "Si", "Si", "Si", "Si", "Si", "C", "C", "C", "C", "C", "C", "C", "C", "Si", "Si", "Si", "Si", "Si", "Si", "Si", "Si", "C", "C", "C", "C", "C", "C", "C", "C", "Si", "Si", "Si", "Si", "Si", "Si", "Si", "Si", "C", "C", "C", "C", "C", "C", "C", "C", "Si", "Si", "Si", "Si", "Si", "Si", "Si", "Si", "N", "N", "N", "N", "N", "N", "N", "W", "W", "W", "N", "N", "N", "N", "N", "N", "W", "W", "W", "W", "W", "W", "N", "N", "N", "N", "N", "N", "W", "W", "W", "W", "W", "W", "N", "N", "N", "N", "N", "N", "W", "W", "W", "W", "W", "W", "N", "N", "N", "N", "N", "N", "W", "W", "W", "W", "W", "W"], "cartesian_positions_angstrom": [[-2.318, 7.876, -13.915], [-0.864, 2.656, -14.014], [4.642, 5.277, -13.9], [-3.764, 5.365, -13.944], [1.434, 7.977, -13.955], [0.232, 5.336, -13.956], [-2.725, 3.405, -13.511], [-1.65, 6.018, -13.49], [-0.461, 8.723, -13.481], [1.037, 3.448, -13.5], [0.408, 0.682, -13.469], [1.228, 6.513, -12.404], [-1.834, 4.568, -12.111], [3.289, 3.2, -12.113], [2.936, 7.399, -12.072], [0.779, 2.047, -12.071], [0.568, 9.945, -12.057], [1.668, 4.567, -11.953], [4.644, 4.434, -10.461], [-4.787, 4.452, -10.455], [0.152, 1.842, -10.436], [-1.598, 4.461, -10.411], [3.142, 7.193, -10.375], [-0.049, 7.132, -10.4], [-3.038, 7.002, -10.293], [1.523, 4.459, -10.232], [4.697, 6.262, -9.902], [1.594, 6.258, -9.804], [-3.144, 3.606, -9.785], [-0.032, 3.577, -9.769], [3.063, 3.543, -9.725], [-4.605, 6.174, -9.728], [-0.054, 8.858, -9.703], [-1.499, 6.175, -9.702], [4.641, 6.224, -7.931], [-3.103, 3.574, -7.883], [-0.011, 3.554, -7.866], [1.548, 6.244, -7.872], [3.087, 3.539, -7.862], [-4.61, 6.201, -7.849], [-0.02, 8.875, -7.845], [-1.523, 6.208, -7.831], [3.095, 5.339, -7.291], [-1.554, 2.667, -7.282], [1.532, 2.662, -7.254], [6.147, 5.33, -7.252], [0.024, 5.329, -7.246], [1.533, 8.002, -7.243], [-3.07, 5.328, -7.228], [-1.543, 7.983, -7.224], [-3.074, 5.327, -5.338], [-1.54, 7.992, -5.335], [-1.544, 2.662, -5.364], [0.01, 5.328, -5.344], [1.539, 7.996, -5.345], [-0.004, 0.004, -5.35], [1.537, 2.665, -5.352], [3.084, 5.334, -5.365], [-4.615, 6.218, -4.722], [3.074, 3.558, -4.726], [-3.075, 3.55, -4.721], [-1.534, 6.214, -4.718], [-0.0, 8.884, -4.721], [4.614, 6.22, -4.727], [-0.004, 3.55, -4.728], [1.546, 6.217, -4.725], [-4.615, 6.217, -2.831], [3.077, 3.553, -2.831], [-3.077, 3.553, -2.831], [-1.538, 6.217, -2.831], [0.0, 8.882, -2.831], [4.615, 6.217, -2.831], [0.0, 3.553, -2.831], [1.538, 6.217, -2.831], [0.0, 1.776, -2.204], [1.538, 4.441, -2.204], [-4.615, 4.441, -2.204], [-3.077, 7.105, -2.204], [4.615, 4.441, -2.204], [3.077, 7.105, -2.204], [-1.538, 4.441, -2.204], [0.0, 7.105, -2.204], [0.0, 1.776, -0.317], [1.538, 4.441, -0.317], [-4.615, 4.441, -0.317], [-3.077, 7.105, -0.317], [4.615, 4.441, -0.317], [3.077, 7.105, -0.317], [-1.538, 4.441, -0.317], [0.0, 7.105, -0.317], [-3.077, 5.329, 0.307], [-1.538, 7.993, 0.307], [-1.538, 2.664, 0.307], [0.0, 5.329, 0.307], [1.538, 7.993, 0.307], [0.0, 0.0, 0.307], [1.538, 2.664, 0.307], [3.077, 5.329, 0.307], [-3.077, 5.329, 2.2], [-1.538, 7.993, 2.2], [-1.538, 2.664, 2.2], [0.0, 5.329, 2.2], [1.538, 7.993, 2.2], [0.0, 0.0, 2.2], [1.538, 2.664, 2.2], [3.077, 5.329, 2.2], [0.0, 1.776, 2.831], [1.538, 4.441, 2.831], [-4.615, 4.441, 2.831], [-3.077, 7.105, 2.831], [4.615, 4.441, 2.831], [3.077, 7.105, 2.831], [-1.538, 4.441, 2.831], [0.0, 7.105, 2.831], [0.004, 1.78, 4.718], [1.535, 4.443, 4.718], [-4.612, 4.438, 4.716], [-3.07, 7.102, 4.715], [4.618, 4.44, 4.717], [3.07, 7.103, 4.72], [-1.543, 4.433, 4.72], [-0.003, 7.098, 4.715], [-4.606, 6.217, 5.339], [3.073, 3.552, 5.336], [-3.082, 3.546, 5.362], [-1.536, 6.203, 5.354], [0.007, 8.871, 5.337], [4.616, 6.223, 5.339], [-0.002, 3.558, 5.358], [1.528, 6.218, 5.357], [3.063, 3.553, 7.214], [4.619, 6.227, 7.217], [-4.603, 6.213, 7.219], [0.014, 8.86, 7.217], [1.524, 6.222, 7.247], [-0.005, 3.567, 7.249], [-1.533, 6.195, 7.245], [-3.081, 3.546, 7.254], [-6.141, 5.314, 7.786], [-1.545, 7.982, 7.802], [3.068, 5.345, 7.814], [1.516, 2.66, 7.856], [-1.535, 2.678, 7.885], [-3.072, 5.314, 7.892], [1.549, 7.981, 7.924], [0.005, 5.329, 7.944], [0.032, 10.623, 9.638], [-1.561, 7.993, 9.66], [3.065, 5.35, 9.679], [1.524, 2.666, 9.744], [-1.53, 2.669, 9.776], [-3.067, 5.309, 9.797], [1.541, 7.968, 9.865], [0.003, 5.346, 9.894], [4.666, 6.182, 10.229], [3.058, 3.586, 10.225], [-0.028, 8.867, 10.301], [-4.624, 6.189, 10.336], [-1.566, 6.264, 10.42], [0.002, 3.549, 10.532], [-3.07, 3.543, 10.532], [1.562, 6.196, 10.543], [4.829, 6.03, 12.052], [3.163, 3.76, 12.092], [-0.529, 9.001, 12.093], [-4.625, 6.346, 12.2], [-1.848, 6.561, 12.285], [-2.773, 3.258, 12.418], [-0.249, 3.334, 12.437], [2.069, 5.895, 12.447], [-3.376, 7.451, 12.572], [3.488, 6.871, 12.652], [-0.014, 1.617, 12.73], [-3.521, 4.138, 13.737], [0.394, 4.144, 13.781], [1.321, 6.622, 13.816], [-1.414, 9.31, 14.019], [-5.654, 4.89, 14.021], [-1.533, 4.872, 14.073], [-0.466, 7.481, 14.162], [-4.522, 5.947, 15.583], [0.686, 8.604, 15.602], [-0.487, 5.937, 15.642], [-1.432, 3.227, 15.644], [3.654, 5.966, 15.718], [2.6, 3.239, 15.733], [1.647, 6.668, 15.747], [0.577, 3.998, 15.78], [-3.503, 4.04, 15.793], [-2.597, 6.737, 15.875], [-0.549, 1.364, 15.904], [4.528, 4.071, 15.932], [-1.484, 7.855, 17.462], [5.674, 5.17, 17.44], [1.559, 5.204, 17.398], [0.538, 2.533, 17.414], [2.601, 7.886, 17.394], [-2.526, 5.199, 17.421], [3.606, 5.986, 17.758], [-1.509, 3.33, 17.73], [0.555, 8.599, 17.709], [-0.467, 5.958, 17.731], [-4.602, 5.936, 17.697], [2.566, 3.293, 17.775], [3.604, 4.447, 19.281], [-1.496, 1.789, 19.27], [0.537, 7.106, 19.308], [-0.493, 4.469, 19.297], [-4.596, 4.429, 19.254], [-3.58, 7.088, 19.261], [2.586, 7.866, 19.589], [-2.544, 5.199, 19.573], [5.674, 5.172, 19.566], [-1.472, 7.853, 19.594], [0.506, 2.558, 19.558], [1.552, 5.243, 19.624], [2.679, 6.344, 21.129], [-2.531, 3.688, 21.094], [-0.518, 9.001, 21.088], [-1.565, 6.361, 21.161], [0.518, 1.011, 21.082], [1.538, 3.694, 21.092], [-4.628, 4.38, 21.438], [-3.644, 7.123, 21.378], [-1.476, 1.799, 21.415], [3.672, 4.445, 21.432], [-0.5, 4.509, 21.501], [0.557, 7.103, 21.596]]}, "structure_relaxed_in_r2scan": {"lattice_angstrom": [[6.153, 5.329, 0.0], [-6.153, 5.329, 0.0], [3.253, -2.406, 36.945]], "species": ["N", "N", "N", "N", "N", "N", "W", "W", "W", "W", "W", "W", "N", "W", "N", "N", "N", "N", "Si", "Si", "Si", "Si", "Si", "Si", "Si", "Si", "C", "C", "C", "C", "C", "C", "C", "C", "Si", "Si", "Si", "Si", "Si", "Si", "Si", "Si", "C", "C", "C", "C", "C", "C", "C", "C", "Si", "Si", "Si", "Si", "Si", "Si", "Si", "Si", "C", "C", "C", "C", "C", "C", "C", "C", "Si", "Si", "Si", "Si", "Si", "Si", "Si", "Si", "C", "C", "C", "C", "C", "C", "C", "C", "Si", "Si", "Si", "Si", "Si", "Si", "Si", "Si", "C", "C", "C", "C", "C", "C", "C", "C", "Si", "Si", "Si", "Si", "Si", "Si", "Si", "Si", "C", "C", "C", "C", "C", "C", "C", "C", "Si", "Si", "Si", "Si", "Si", "Si", "Si", "Si", "C", "C", "C", "C", "C", "C", "C", "C", "Si", "Si", "Si", "Si", "Si", "Si", "Si", "Si", "C", "C", "C", "C", "C", "C", "C", "C", "Si", "Si", "Si", "Si", "Si", "Si", "Si", "Si", "C", "C", "C", "C", "C", "C", "C", "C", "Si", "Si", "Si", "Si", "Si", "Si", "Si", "Si", "N", "N", "N", "N", "N", "N", "N", "W", "W", "W", "N", "N", "N", "N", "N", "N", "W", "W", "W", "W", "W", "W", "N", "N", "N", "N", "N", "N", "W", "W", "W", "W", "W", "W", "N", "N", "N", "N", "N", "N", "W", "W", "W", "W", "W", "W", "N", "N", "N", "N", "N", "N", "W", "W", "W", "W", "W", "W"], "cartesian_positions_angstrom": [[-2.357, 7.848, -13.793], [-0.956, 2.735, -14.081], [4.647, 5.366, -13.933], [-3.847, 5.398, -14.026], [1.355, 8.034, -14.108], [0.109, 5.374, -14.086], [-2.794, 3.392, -13.535], [-1.701, 6.002, -13.505], [-0.528, 8.744, -13.568], [0.978, 3.544, -13.531], [0.366, 0.715, -13.496], [1.122, 6.527, -12.701], [-1.885, 4.537, -12.139], [3.183, 3.345, -12.069], [2.828, 7.405, -12.109], [0.733, 2.091, -12.093], [0.56, 9.985, -12.106], [1.536, 4.697, -11.91], [4.646, 4.457, -10.475], [-4.788, 4.449, -10.481], [0.141, 1.859, -10.437], [-1.606, 4.452, -10.41], [3.085, 7.166, -10.385], [0.05, 7.073, -10.453], [-3.036, 7.008, -10.308], [1.488, 4.511, -10.198], [4.683, 6.272, -9.904], [1.599, 6.257, -9.651], [-3.153, 3.599, -9.792], [-0.043, 3.583, -9.747], [3.048, 3.537, -9.739], [-4.608, 6.174, -9.752], [-0.046, 8.835, -9.745], [-1.482, 6.186, -9.74], [4.635, 6.224, -7.932], [-3.11, 3.57, -7.888], [-0.019, 3.554, -7.856], [1.562, 6.237, -7.807], [3.088, 3.54, -7.863], [-4.609, 6.2, -7.868], [-0.011, 8.862, -7.874], [-1.514, 6.206, -7.856], [3.108, 5.327, -7.251], [-1.56, 2.664, -7.268], [1.531, 2.657, -7.252], [6.149, 5.323, -7.264], [0.018, 5.327, -7.221], [1.533, 8.008, -7.216], [-3.067, 5.332, -7.238], [-1.539, 7.98, -7.233], [-3.075, 5.327, -5.348], [-1.54, 7.992, -5.344], [-1.545, 2.661, -5.361], [0.005, 5.325, -5.339], [1.538, 8.003, -5.34], [-0.002, 0.003, -5.36], [1.537, 2.664, -5.353], [3.093, 5.327, -5.355], [-4.614, 6.217, -4.723], [3.075, 3.553, -4.718], [-3.074, 3.552, -4.714], [-1.536, 6.215, -4.714], [-0.002, 8.886, -4.715], [4.619, 6.219, -4.719], [-0.003, 3.547, -4.72], [1.547, 6.217, -4.72], [-4.615, 6.217, -2.831], [3.077, 3.553, -2.831], [-3.077, 3.553, -2.831], [-1.538, 6.217, -2.831], [0.0, 8.882, -2.831], [4.615, 6.217, -2.831], [0.0, 3.553, -2.831], [1.538, 6.217, -2.831], [0.0, 1.776, -2.204], [1.538, 4.441, -2.204], [-4.615, 4.441, -2.204], [-3.077, 7.105, -2.204], [4.615, 4.441, -2.204], [3.077, 7.105, -2.204], [-1.538, 4.441, -2.204], [0.0, 7.105, -2.204], [0.0, 1.776, -0.317], [1.538, 4.441, -0.317], [-4.615, 4.441, -0.317], [-3.077, 7.105, -0.317], [4.615, 4.441, -0.317], [3.077, 7.105, -0.317], [-1.538, 4.441, -0.317], [0.0, 7.105, -0.317], [-3.077, 5.329, 0.307], [-1.538, 7.993, 0.307], [-1.538, 2.664, 0.307], [0.0, 5.329, 0.307], [1.538, 7.993, 0.307], [0.0, 0.0, 0.307], [1.538, 2.664, 0.307], [3.077, 5.329, 0.307], [-3.077, 5.329, 2.2], [-1.538, 7.993, 2.2], [-1.538, 2.664, 2.2], [0.0, 5.329, 2.2], [1.538, 7.993, 2.2], [0.0, 0.0, 2.2], [1.538, 2.664, 2.2], [3.077, 5.329, 2.2], [0.0, 1.776, 2.831], [1.538, 4.441, 2.831], [-4.615, 4.441, 2.831], [-3.077, 7.105, 2.831], [4.615, 4.441, 2.831], [3.077, 7.105, 2.831], [-1.538, 4.441, 2.831], [0.0, 7.105, 2.831], [0.003, 1.782, 4.72], [1.532, 4.446, 4.718], [-4.613, 4.442, 4.715], [-3.071, 7.105, 4.716], [4.616, 4.44, 4.718], [3.07, 7.106, 4.721], [-1.541, 4.435, 4.72], [-0.006, 7.1, 4.714], [-4.605, 6.222, 5.34], [3.068, 3.556, 5.335], [-3.082, 3.55, 5.359], [-1.537, 6.203, 5.352], [0.008, 8.874, 5.336], [4.615, 6.224, 5.338], [-0.002, 3.559, 5.36], [1.525, 6.221, 5.353], [3.064, 3.556, 7.215], [4.617, 6.228, 7.219], [-4.603, 6.219, 7.221], [0.012, 8.865, 7.217], [1.526, 6.226, 7.246], [-0.004, 3.572, 7.253], [-1.533, 6.197, 7.245], [-3.081, 3.547, 7.254], [-6.138, 5.322, 7.784], [-1.546, 7.985, 7.797], [3.066, 5.347, 7.816], [1.519, 2.668, 7.858], [-1.534, 2.68, 7.884], [-3.074, 5.316, 7.886], [1.547, 7.985, 7.914], [0.007, 5.334, 7.942], [0.033, 10.634, 9.637], [-1.562, 8.003, 9.654], [3.065, 5.344, 9.685], [1.531, 2.676, 9.756], [-1.534, 2.662, 9.781], [-3.069, 5.314, 9.794], [1.538, 7.97, 9.857], [0.001, 5.349, 9.893], [4.666, 6.178, 10.233], [3.066, 3.588, 10.244], [-0.027, 8.878, 10.283], [-4.62, 6.197, 10.337], [-1.567, 6.275, 10.406], [-0.006, 3.546, 10.534], [-3.077, 3.544, 10.523], [1.556, 6.2, 10.544], [4.814, 6.002, 12.058], [3.176, 3.769, 12.124], [-0.512, 9.033, 12.07], [-4.616, 6.354, 12.199], [-1.824, 6.561, 12.262], [-2.785, 3.266, 12.412], [-0.261, 3.327, 12.438], [2.051, 5.919, 12.459], [-3.358, 7.453, 12.588], [3.484, 6.884, 12.639], [-0.021, 1.61, 12.699], [-3.542, 4.113, 13.752], [0.33, 4.185, 13.772], [1.287, 6.654, 13.819], [-1.445, 9.39, 13.992], [-5.643, 4.923, 14.001], [-1.56, 4.933, 14.048], [-0.472, 7.536, 14.14], [-4.578, 5.976, 15.624], [0.675, 8.641, 15.6], [-0.602, 6.0, 15.598], [-1.455, 3.231, 15.679], [3.652, 5.981, 15.736], [2.613, 3.279, 15.768], [1.635, 6.694, 15.774], [0.543, 4.038, 15.819], [-3.501, 4.066, 15.81], [-2.638, 6.744, 15.935], [-0.548, 1.38, 15.969], [4.552, 4.082, 15.913], [-1.474, 7.865, 17.446], [5.663, 5.172, 17.473], [1.562, 5.228, 17.412], [0.502, 2.592, 17.446], [2.61, 7.882, 17.44], [-2.543, 5.222, 17.471], [3.594, 5.988, 17.776], [-1.521, 3.364, 17.756], [0.56, 8.616, 17.699], [-0.467, 5.955, 17.678], [-4.615, 5.921, 17.725], [2.566, 3.355, 17.809], [3.663, 4.439, 19.305], [-1.518, 1.805, 19.286], [0.476, 7.115, 19.187], [-0.51, 4.502, 19.41], [-4.626, 4.43, 19.3], [-3.631, 7.12, 19.27], [2.582, 7.886, 19.622], [-2.582, 5.222, 19.627], [5.656, 5.187, 19.607], [-1.474, 7.86, 19.595], [0.482, 2.583, 19.594], [1.486, 5.263, 19.639], [2.663, 6.34, 21.159], [-2.519, 3.706, 21.149], [-0.567, 9.0, 21.106], [-1.696, 6.418, 21.128], [0.467, 1.034, 21.098], [1.495, 3.734, 21.156], [-4.634, 4.377, 21.49], [-3.71, 7.14, 21.408], [-1.515, 1.805, 21.441], [3.616, 4.469, 21.408], [-0.508, 4.612, 21.594], [0.217, 7.117, 22.146]]}}, {"contact_face": "(10-10)", "contact_strains_percent": [6.3, -6.5], "area_angstrom2": 32.8, "formula": "C32N25Si36W20", "electron_barrier_eV": -0.2, "hole_barrier_eV": 3.11, "interface_energy_J_per_m2": -1.36, "rough_electron_barrier_at_the_opposite_face_eV": 0.75, "k_mesh": [6, 6, 1], "largest_force_eV_per_angstrom": 0.072, "relaxation_settled": true, "thickest_mixed_layer_angstrom": 1.3, "contact_atoms": 45, "contact_atoms_over_3.6_angstrom_from_the_semiconductors": 24, "structure_from_the_learned_potential": {"lattice_angstrom": [[6.153, 0.0, 0.0], [3.077, 5.329, 0.0], [0.67, 1.605, 35.751]], "species": ["N", "N", "N", "N", "W", "W", "W", "W", "N", "N", "N", "N", "Si", "Si", "Si", "Si", "C", "C", "C", "C", "Si", "Si", "Si", "Si", "C", "C", "C", "C", "Si", "Si", "Si", "Si", "C", "C", "C", "C", "Si", "Si", "Si", "Si", "C", "C", "C", "C", "Si", "Si", "Si", "Si", "C", "C", "C", "C", "Si", "Si", "Si", "Si", "C", "C", "C", "C", "Si", "Si", "Si", "Si", "C", "C", "C", "C", "Si", "Si", "Si", "Si", "C", "C", "C", "C", "N", "Si", "Si", "Si", "Si", "N", "N", "N", "N", "W", "W", "W", "W", "N", "N", "N", "N", "W", "W", "W", "W", "N", "N", "N", "N", "W", "W", "W", "W", "N", "N", "N", "N", "W", "W", "W", "W"], "cartesian_positions_angstrom": [[3.059, -0.025, -15.265], [1.524, 2.646, -15.265], [5.433, 1.285, -15.012], [3.857, 4.021, -15.016], [4.632, 2.668, -13.328], [9.205, 5.303, -13.331], [3.101, 0.022, -13.263], [1.561, 2.692, -13.263], [4.605, 4.432, -12.149], [6.144, 1.762, -12.151], [3.077, 1.792, -12.097], [7.692, 4.455, -12.086], [4.613, 4.442, -10.395], [6.153, 1.775, -10.396], [3.083, 1.785, -10.361], [7.696, 4.448, -10.353], [6.15, 3.551, -9.778], [1.538, 0.889, -9.78], [3.082, 3.559, -9.758], [4.62, 0.896, -9.759], [6.151, 3.552, -7.871], [1.537, 0.888, -7.872], [4.618, 0.892, -7.86], [3.08, 3.556, -7.859], [6.153, 5.33, -7.255], [1.538, 2.665, -7.255], [4.616, 2.666, -7.247], [0.002, 0.002, -7.247], [0.002, 0.001, -5.347], [1.539, 2.665, -5.351], [6.154, 5.329, -5.35], [4.617, 2.666, -5.347], [4.616, 0.889, -4.723], [6.155, 3.553, -4.722], [1.54, 0.889, -4.722], [3.077, 3.553, -4.722], [4.615, 0.888, -2.831], [6.153, 3.553, -2.831], [1.538, 0.888, -2.831], [3.077, 3.553, -2.831], [3.077, 1.776, -2.204], [4.615, 4.441, -2.204], [6.153, 1.776, -2.204], [7.692, 4.441, -2.204], [3.077, 1.776, -0.317], [4.615, 4.441, -0.317], [6.153, 1.776, -0.317], [7.692, 4.441, -0.317], [0.0, 0.0, 0.307], [1.538, 2.664, 0.307], [6.153, 5.329, 0.307], [4.615, 2.664, 0.307], [0.0, 0.0, 2.2], [1.538, 2.664, 2.2], [6.153, 5.329, 2.2], [4.615, 2.664, 2.2], [3.077, 1.776, 2.831], [4.615, 4.441, 2.831], [6.153, 1.776, 2.831], [7.692, 4.441, 2.831], [3.082, 1.766, 4.708], [4.621, 4.432, 4.687], [6.139, 1.783, 4.726], [7.692, 4.444, 4.72], [4.609, 0.879, 5.404], [6.149, 3.576, 5.386], [1.53, 0.866, 5.297], [3.094, 3.552, 5.31], [1.497, 0.871, 7.131], [3.106, 3.549, 7.158], [6.131, 3.595, 7.285], [4.61, 0.878, 7.318], [1.551, 2.654, 7.699], [4.635, 2.64, 7.913], [3.077, 5.307, 7.917], [3.01, 0.08, 8.021], [1.773, 2.386, 9.116], [2.582, 0.953, 9.71], [3.358, 4.875, 9.756], [4.478, 2.918, 9.77], [7.406, 3.224, 10.446], [3.703, 1.712, 10.768], [1.346, 0.421, 10.811], [8.173, 4.659, 10.806], [5.803, 3.201, 10.83], [4.389, 0.508, 12.385], [5.137, 4.475, 12.418], [6.693, 1.799, 12.412], [2.853, 3.144, 12.425], [2.467, 1.145, 13.166], [3.211, 5.158, 13.168], [7.049, 3.876, 13.158], [4.78, 2.481, 13.182], [6.423, 4.938, 14.851], [5.662, 0.932, 14.857], [1.82, 2.267, 14.848], [4.127, 3.592, 14.87], [6.049, 2.934, 15.599], [8.348, 4.268, 15.594], [1.427, 0.272, 15.603], [3.745, 1.59, 15.592], [4.237, 0.749, 17.416], [6.53, 2.079, 17.431], [2.698, 3.417, 17.416], [4.991, 4.741, 17.436], [6.898, 4.109, 18.098], [3.064, 5.45, 18.121], [2.286, 1.451, 18.084], [4.602, 2.785, 18.131], [5.657, 0.907, 20.012], [1.827, 2.284, 19.918], [4.127, 3.569, 20.051], [6.432, 4.94, 19.94]]}, "structure_relaxed_in_r2scan": {"lattice_angstrom": [[6.153, 0.0, 0.0], [3.077, 5.329, 0.0], [0.773, 1.307, 35.787]], "species": ["N", "N", "N", "N", "W", "W", "W", "W", "N", "N", "N", "N", "Si", "Si", "Si", "Si", "C", "C", "C", "C", "Si", "Si", "Si", "Si", "C", "C", "C", "C", "Si", "Si", "Si", "Si", "C", "C", "C", "C", "Si", "Si", "Si", "Si", "C", "C", "C", "C", "Si", "Si", "Si", "Si", "C", "C", "C", "C", "Si", "Si", "Si", "Si", "C", "C", "C", "C", "Si", "Si", "Si", "Si", "C", "C", "C", "C", "Si", "Si", "Si", "Si", "C", "C", "C", "C", "N", "Si", "Si", "Si", "Si", "N", "N", "N", "N", "W", "W", "W", "W", "N", "N", "N", "N", "W", "W", "W", "W", "N", "N", "N", "N", "W", "W", "W", "W", "N", "N", "N", "N", "W", "W", "W", "W"], "cartesian_positions_angstrom": [[3.082, 0.028, -15.241], [1.579, 2.698, -15.25], [5.493, 1.308, -14.954], [3.953, 3.965, -14.983], [4.572, 2.619, -13.328], [9.194, 5.281, -13.322], [3.214, 0.088, -13.258], [1.706, 2.78, -13.269], [4.642, 4.44, -12.172], [6.184, 1.784, -12.18], [3.052, 1.774, -12.059], [7.67, 4.449, -12.056], [4.616, 4.438, -10.417], [6.157, 1.775, -10.424], [3.07, 1.775, -10.331], [7.686, 4.441, -10.328], [6.144, 3.544, -9.766], [1.528, 0.879, -9.765], [3.082, 3.558, -9.75], [4.622, 0.896, -9.753], [6.148, 3.548, -7.878], [1.532, 0.884, -7.877], [4.62, 0.892, -7.867], [3.081, 3.556, -7.864], [6.154, 5.328, -7.248], [1.537, 2.663, -7.246], [4.615, 2.665, -7.234], [-0.001, 0.0, -7.233], [0.0, 0.0, -5.347], [1.538, 2.664, -5.353], [6.153, 5.329, -5.355], [4.615, 2.665, -5.348], [4.614, 0.888, -4.714], [6.154, 3.553, -4.715], [1.539, 0.888, -4.715], [3.076, 3.552, -4.714], [4.615, 0.888, -2.831], [6.153, 3.553, -2.831], [1.538, 0.888, -2.831], [3.077, 3.553, -2.831], [3.077, 1.776, -2.204], [4.615, 4.441, -2.204], [6.153, 1.776, -2.204], [7.692, 4.441, -2.204], [3.077, 1.776, -0.317], [4.615, 4.441, -0.317], [6.153, 1.776, -0.317], [7.692, 4.441, -0.317], [0.0, 0.0, 0.307], [1.538, 2.664, 0.307], [6.153, 5.329, 0.307], [4.615, 2.664, 0.307], [0.0, 0.0, 2.2], [1.538, 2.664, 2.2], [6.153, 5.329, 2.2], [4.615, 2.664, 2.2], [3.077, 1.776, 2.831], [4.615, 4.441, 2.831], [6.153, 1.776, 2.831], [7.692, 4.441, 2.831], [3.079, 1.772, 4.714], [4.62, 4.436, 4.689], [6.139, 1.786, 4.731], [7.692, 4.447, 4.725], [4.607, 0.883, 5.395], [6.148, 3.577, 5.38], [1.529, 0.869, 5.299], [3.094, 3.557, 5.314], [1.488, 0.87, 7.143], [3.11, 3.56, 7.174], [6.12, 3.602, 7.289], [4.61, 0.89, 7.319], [1.544, 2.659, 7.694], [4.631, 2.649, 7.915], [3.073, 5.316, 7.919], [3.011, 0.089, 8.011], [1.78, 2.388, 9.106], [2.58, 0.946, 9.722], [3.339, 4.877, 9.77], [4.456, 2.922, 9.788], [7.392, 3.229, 10.444], [3.701, 1.703, 10.772], [1.349, 0.41, 10.802], [8.141, 4.675, 10.786], [5.782, 3.203, 10.853], [4.362, 0.475, 12.408], [5.137, 4.46, 12.502], [6.683, 1.808, 12.361], [2.866, 3.124, 12.46], [2.419, 1.194, 13.104], [3.174, 5.235, 13.112], [7.068, 3.812, 13.162], [4.839, 2.338, 13.27], [6.478, 4.73, 14.972], [5.682, 0.881, 14.819], [1.98, 2.191, 14.875], [4.247, 3.446, 15.116], [6.247, 2.696, 15.62], [8.45, 4.198, 15.628], [1.387, 0.32, 15.716], [3.824, 1.355, 15.627], [4.322, 0.471, 17.416], [6.732, 1.794, 17.391], [2.844, 3.249, 17.464], [5.09, 4.561, 17.534], [7.02, 3.843, 18.116], [3.158, 5.26, 18.173], [2.441, 1.272, 18.141], [4.803, 2.474, 18.143], [5.783, 0.686, 20.065], [1.983, 2.026, 19.99], [4.288, 3.309, 20.008], [6.6, 4.664, 19.992]]}}], "notes_on_the_results": {"notes": ["at electron barriers under 0.04 eV the Fermi level is inside r²SCAN's own conduction band, whose electrons may hold the barrier up", "a negative interface energy may mean that the two crystals gain by reacting, or may come from where a free chemical potential was put in its range. The barrier is that of the arrangements found, and another search could give a different one", "the search could add or remove atoms at the chemical potentials given, as if from a reservoir, and the interface energy includes what that gained; had the two crystals been their only source, with pure elements left over, the same cells would give −0.13 J/m², or less if those elements reacted in turn"]}, "run_times": ["structure search with the learned potential PET-MAD, 7 runs (86 to 228 atoms): 445 to 1,378 s each on 16 vCPUs (AMD EPYC).", "r²SCAN relaxation in our DFT code, 3 runs (113 to 228 atoms): 446 to 821 s each on 16 vCPUs (Intel Xeon).", "r²SCAN single point in our DFT code (135 atoms): 333 s on 16 vCPUs (Intel Xeon).", "r²SCAN single point in our DFT code, 2 runs (113 to 228 atoms): 138 to 376 s each on 16 vCPUs (Intel Xeon)."]}